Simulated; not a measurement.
{"formula": "Ir3Zn7", "space_group": "C2/m", "property": "plasma frequency and Fermi velocity", "method": {"name": "r²SCAN", "program": "The DFT code and BoltzTraP2 26.3.1", "known_error": "In our tests on 28 metals, its plasma frequencies missed the measured ones by 13% in the median and were mostly too high, most of all in the magnets Fe and FeSn, at 1.7 and 2.6 times the measured."}, "notes": ["BoltzTraP2 interpolated the bands from 1152 irreducible k-points. The sums over the Fermi surface are at 300 K, without spin–orbit coupling. The plasma frequency is Drude's, unscreened. All electrons are taken to have one mean free path λ, which isn't calculated. Correlations that make electrons heavier are left out."], "structure": {"cell": {"a": 13.643, "b": 3.865, "c": 5.28, "beta": 101.6}, "sites": [["Ir", "2a", 0, 0, 0], ["Ir", "4i", 0.1906, 0, 0.61], ["Zn", "2c", 0, 0, 0.5], ["Zn", "4i", 0.2037, 0, 0.1162], ["Zn", "4i", 0.3925, 0, 0.696], ["Zn", "4i", 0.4021, 0, 0.1925]], "relaxed_in": "r²SCAN", "starting_structure": "a calculated one from the Alexandria database"}, "values": {"plasma_frequency_eV": 4.86, "rms_fermi_velocity_1e5_m_per_s": 6.85, "resistivity_times_mean_free_path_1e-16_ohm_m2": 15.3, "lowest_plasma_frequency_eV": 3.85, "highest_plasma_frequency_eV": 5.5, "resistivity_times_mean_free_path_along_best_axis_1e-16_ohm_m2": 12.2, "resistivity_times_mean_free_path_along_worst_axis_1e-16_ohm_m2": 21.6}, "ground_state": {"method": "r²SCAN", "program": "dft", "energy_above_hull_meV_per_atom": 50, "magnetic_order": "none"}, "notes_on_the_results": {"notes": ["The plasma frequency is 5.50 eV at 14° from the normal to the bc plane, 5.07 along b and 3.85 at 14° from c, with a root mean square of 4.86. On their own k-mesh, these sums have 0.26 states per eV and atom at the Fermi level.", "The resistivity times λ is 12.2 × 10⁻¹⁶ Ω m² at 14° from the normal to the bc plane, 14.8 along b and 21.6 at 14° from c, with a harmonic mean of 15.3."]}, "run_times": {"this_property": ["r²SCAN single point with band energies, 5 runs (10 atoms, 360 k-points): from 11 s (bands at 163 k-points) to 21 s (bands at 1,152 k-points) on 16 vCPUs (AMD EPYC), summing to 81 s.", "BoltzTraP2, band interpolation and Boltzmann transport, 3 runs (10 atoms): from 5 s (4 bands, 163 irreducible k-points) to 8 s (5 bands, 1,152 irreducible k-points) on 4 vCPUs (AMD EPYC), summing to 19 s.", "Together these used 23 vCPU-minutes."]}}